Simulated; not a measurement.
{"formula": "C41H35FeNP2", "space_group": "P1", "property": "spin–orbit splittings at the band edges", "method": {"name": "r²SCAN with spin–orbit coupling", "program": "dft", "known_error": "In our tests on 11 semiconductors with no atom heavier than tellurium, r²SCAN's split-off energies were typically 5% under the measured ones (in Carrier and Wei, arXiv:cond-mat/0403409), while its gaps are usually too narrow, and its spin splittings have had only one test against measurement (Sakano et al., arXiv:1205.3005)."}, "notes": ["The bands, and so the gap, were made self-consistent with spin–orbit coupling, with no atom moved.", "Coordinates of k are in the reciprocal axes of the conventional cell.", "The remaining notes are on the crystal's structure and ground state.", "In a crystal of molecules, the gap in r²SCAN+rVV10 was typically 35 to 45% narrower than by G₀W₀ in our tests."], "structure": {"cell": {"a": 9.251, "b": 10.229, "c": 10.223, "alpha": 112.95, "beta": 111.93, "gamma": 98.11}, "sites": [["N", "1a", -0.0035, -0.0112, -0.0002], ["H", "1a", 0.0134, 0.2767, 0.4537], ["H", "1a", 0.0314, 0.0189, 0.2734], ["H", "1a", 0.0307, 0.7912, 0.6829], ["H", "1a", 0.0726, 0.4192, 0.099], ["H", "1a", 0.105, 0.0715, 0.4807], ["H", "1a", 0.1323, 0.6991, 0.8889], ["H", "1a", 0.1625, 0.4662, 0.4408], ["H", "1a", 0.1879, 0.6681, 0.1302], ["H", "1a", 0.1973, 0.8902, 0.4483], ["H", "1a", 0.2164, 0.3049, 0.7507], ["H", "1a", 0.2109, 0.2892, 0.2545], ["H", "1a", 0.3308, 0.7167, 0.5074], ["H", "1a", 0.3437, 0.7327, 0.811], ["H", "1a", 0.3405, 0.1945, 0.0818], ["H", "1a", 0.3533, 0.3468, 0.5422], ["H", "1a", 0.3875, 0.9673, 0.8464], ["H", "1a", 0.4059, 0.91, 0.2888], ["H", "1a", 0.4707, 0.6185, 0.6402], ["H", "1a", 0.5046, 0.4643, 0.8689], ["H", "1a", 0.4938, 0.6597, 0.2189], ["H", "1a", 0.5022, 0.8431, 0.1078], ["H", "1a", 0.5337, 0.0666, 0.6106], ["H", "1a", 0.5955, 0.1392, 0.1825], ["H", "1a", 0.6169, 0.3061, 0.649], ["H", "1a", 0.6766, 0.1253, 0.9604], ["H", "1a", 0.679, 0.666, 0.4982], ["H", "1a", 0.7027, 0.9184, 0.7395], ["H", "1a", 0.736, 0.3766, 0.9738], ["H", "1a", 0.7529, 0.6096, 0.7642], ["H", "1a", 0.7204, 0.5617, 0.2393], ["H", "1a", 0.8327, 0.1478, 0.2736], ["H", "1a", 0.8543, 0.3877, 0.2991], ["H", "1a", 0.9084, 0.7152, 0.0571], ["H", "1a", 0.9055, 0.198, 0.8265], ["H", "1a", 0.9672, 0.4795, 0.6174], ["Fe", "1a", 0.7377, 0.9387, 0.4823], ["C", "1a", 0.0141, 0.9476, 0.8853], ["C", "1a", 0.0319, 0.9066, 0.743], ["C", "1a", 0.0506, 0.4316, 0.9933], ["C", "1a", 0.0852, 0.5887, 0.8751], ["C", "1a", 0.1022, 0.5417, 0.4114], ["C", "1a", 0.1156, 0.5719, 1.0108], ["C", "1a", 0.1146, 0.0304, 0.7254], ["C", "1a", 0.1207, 0.7808, 0.4153], ["C", "1a", 0.197, 0.6822, 0.4501], ["C", "1a", 0.2808, 0.123, 0.7876], ["C", "1a", 0.3167, 0.2643, 0.7941], ["C", "1a", 0.3288, 0.2734, 0.304], ["C", "1a", 0.4137, 0.0755, 0.8496], ["C", "1a", 0.4004, 0.2178, 0.2057], ["C", "1a", 0.4073, 0.3043, 0.4633], ["C", "1a", 0.4791, 0.3544, 0.862], ["C", "1a", 0.4682, 0.7305, 0.866], ["C", "1a", 0.4795, 0.8778, 0.3736], ["C", "1a", 0.5266, 0.7468, 0.338], ["C", "1a", 0.5387, 0.6656, 0.7695], ["C", "1a", 0.5479, 0.9619, 0.5445], ["C", "1a", 0.5759, 0.1652, 0.9151], ["C", "1a", 0.5466, 0.1882, 0.2643], ["C", "1a", 0.5563, 0.2796, 0.5238], ["C", "1a", 0.5566, 0.7913, 0.0323], ["C", "1a", 0.6097, 0.3055, 0.922], ["C", "1a", 0.6228, 0.7489, 0.4854], ["C", "1a", 0.6351, 0.8824, 0.6127], ["C", "1a", 0.6265, 0.2186, 0.4243], ["C", "1a", 0.6972, 0.6602, 0.8388], ["C", "1a", 0.7156, 0.7859, 0.1027], ["C", "1a", 0.7847, 0.7194, 0.0042], ["C", "1a", 0.8544, 0.5967, 0.2991], ["C", "1a", 0.9196, 0.1658, 0.3915], ["C", "1a", 0.9275, 0.3226, 0.7039], ["C", "1a", 0.9303, 0.4981, 0.3333], ["C", "1a", 0.9562, 0.3076, 0.8405], ["C", "1a", 0.9487, 0.7398, 0.3415], ["C", "1a", 0.9524, 0.9816, 0.6376], ["C", "1a", 0.9917, 0.4647, 0.7224], ["C", "1a", 0.9962, 0.0408, 0.3688], ["P", "1a", 0.8015, 0.1583, 0.503], ["P", "1a", 0.8412, 0.8723, 0.3214]], "relaxed_in": "r²SCAN+rVV10", "starting_structure": "a measured one from the Crystallography Open Database"}, "values": {"r²SCAN_gap_without_the_coupling_eV": 2.41, "r²SCAN_gap_with_the_coupling_eV": 2.41, "valence_top_at": "zone-boundary point k = (0.5, 0, 0)", "conduction_bottom_at": "near k = (−0.33, 0.08, 0.42)", "valence_spin_splitting_meV": 0, "valence_spin_splitting_coefficient_α_eV_Å": "under 0.05", "conduction_spin_splitting_meV": 4, "conduction_spin_splitting_coefficient_α_eV_Å": "under 0.05"}, "ground_state": {"method": "r²SCAN+rVV10", "program": "dft", "energy_above_hull_meV_per_atom": 211, "magnetic_order": "none"}, "notes_on_the_results": {"notes": ["Without the coupling, neither edge is a threefold level that lies clear of the other bands, so no split-off energy is given.", "Spins at the valence edge: the band's two branches lie within 1 meV of each other. Near the zone-boundary point k = (0.5, 0, 0) they have no splitting that is linear in k, or one with a coefficient under 0.05 eV Å. The fit gives about 0.012, which is too small to be resolved here.", "Spins at the conduction edge: the band's two branches lie 4.3 meV apart. The edge lies 0.135 Å⁻¹ from the zone-boundary point k = (0.5, 0, −0.5), where time reversal makes them meet, and 2.5 meV lower than the band there. Near that point they have no splitting that is linear in k, or one with a coefficient under 0.05 eV Å. The fit gives about 0.023, which is too small to be resolved here.", "The remaining notes are on the crystal's structure and ground state.", "Its volume ends 7% smaller than in the measured structure from which it began. The calculation leaves out thermal and zero-point expansion."]}, "run_times": {"this_property": ["r²SCAN single point, 2 runs (80 atoms): 15 s (18 k-points) and 39 s (4×4×4 k-mesh) on 16 vCPUs (AMD EPYC).", "r²SCAN single point with band energies, 3 runs (80 atoms, 18 k-points): from 44 s (bands at 68 k-points) to 48 s (bands at 15 k-points) on 16 vCPUs, summing to 2.3 min.", "r²SCAN+SOC single point with band energies (80 atoms, 18 k-points, with a search for the band edges over many further k-points): 4.1 min on 16 vCPUs (AMD EPYC).", "Together these used 1.9 vCPU-hours."]}}